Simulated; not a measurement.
{"formula": "RbNdMo2O8", "space_group": "Pbcn", "property": "point defect", "of": {"defect": "Ba on Rb's site"}, "method": {"name": "r²SCAN supercell at one k-point, searched from several starting structures in PBEsol, corrected for its size, and set against HSE06's band edges", "program": "VASP 6.6.1, with our DFT code for the band edges and the permittivity, and pydefect 0.10.1 for the correction"}, "notes": ["Charges from +1 to −1 were calculated, in a supercell of 96 atoms whose images lie 9.8 Å apart. There, at one mean-value k-point, away from Γ, VASP relaxed ten defect structures with PBEsol, and then, with r²SCAN, the best at each charge that the defect held. A relaxation stops, often at its first step in the second functional, once it is predicted to gain under 4 meV more in the first or 8 meV in the second, and that gain is counted. One that runs out of steps may have up to 50 meV left. The size correction (after Kumagai and Oba) uses a static permittivity taken as 6.3 to 10.4 by axis. In our DFT code's perturbation theory with r²SCAN a polar vibration is too near zero in frequency to fix the permittivity, and that vibration is taken as real and very soft.", "Only the nearest neighbours are listed, so longer bonds may be left out.", "The remaining notes are on the crystal's structure and ground state.", "Nd is calculated as trivalent, with its 4f electrons held in the core, so their moment and levels are left out. Its PAW file is pslibrary's, regenerated with an added f projector that was set by agreement with VASP.", "The gap in r²SCAN is usually too narrow, but the 4f levels that are left out, above all Pr's and Tb's, can really lie inside a wide gap, and make the real one narrower still."], "caution": "Some of these results are doubtful; see the notes after them.", "values": {"stable_charges": null, "transition_levels": null, "formation_energy_with_fermi_level_at_valence_band_top_eV": null, "formation_energy_with_fermi_level_in_mid_gap_eV": null}, "structure": {"cell": {"a": 5.184, "b": 19.056, "c": 8.261}, "sites": [["Rb", "4c", 0, 0.2299, 0.25], ["Nd", "4c", 0, 0.9933, 0.25], ["Mo", "8d", 0.0197, 0.3995, 0.5158], ["O", "8d", 0.1034, 0.3156, 0.9748], ["O", "8d", 0.2348, 0.4091, 0.683], ["O", "8d", 0.2205, 0.4015, 0.3431], ["O", "8d", 0.2452, 0.4629, 0.0011]], "relaxed_in": "r²SCAN", "starting_structure": "a measured one from the Crystallography Open Database"}, "ground_state": {"method": "r²SCAN", "program": "our DFT code", "energy_above_hull_meV_per_atom": 0, "magnetic_order_without_4f_moments": "none"}, "notes_on_the_results": {"notes": ["The band edges are HSE06's, by our DFT code, 5.1 eV apart. Aligned by the mean electrostatic potential, HSE06's valence-band top lies 0.70 eV below r²SCAN's, and its conduction-band bottom 0.36 eV above r²SCAN's, whose gap is 4.07 eV with the supercell's settings. The 4f electrons of Nd are held in the core, so any band edge, level or trapping that they would bring is left out. Unless it is said below, a deep level stays put while those edges move, so its depth changes by that edge's shift.", "The defect's levels aren't settled, since at a charge of −1 a run didn't finish or didn't settle.", "The study goes on without counting those runs of the defect, so none of the numbers below is settled. That leaves no calculated state at a charge of −1, though one there may be stable. It may lie far lower, so any formation energy below may be far too high, and any charge beyond those that were calculated is a guess. As the Fermi level rises through the gap, the defect's charge goes from +1 to 0. (+1/0) lies 3.96 eV above the valence-band top and 1.17 eV below the conduction-band bottom: its electron traps itself on a single Mo (one with 4 O neighbours). That comes from the closed shell's own orbital, counted from the band edge, which avoids the self-interaction that spreads such a carrier. This level moves with that edge, so HSE06's shift is no part of its depth. A missing state could only deepen the donor level.", "At a charge of +1, it has 6 O at 2.72 to 2.85 Å, where Rb had 6 O at 2.85 to 3.04 Å. At a charge of 0 the defect has the trapped electron. 68% of its orbital is on one Mo, with 10% on one O nearby. The Mo's 4 bonds to O, of 1.72 to 1.83 Å, lengthen by between 0.04 and 0.08 Å.", "Formation energy, not settled: −0.97 eV with the Fermi level in mid-gap (−3.54 eV at the valence-band top and 0.42 eV at the conduction-band bottom), under the conditions of growth that favour the defect most, with chemical potentials, counted from the elements at 0 K, of −4.34 eV for Ba and −1.97 eV for Rb, in equilibrium with solid MoO₂ from the Materials Project, solid BaMoO₄ from the Materials Project and solid Nd₂MoO₆ from the Materials Project. Where the energy is below zero, the defect would form until it had moved the Fermi level.", "At a charge of 0 the defect can capture a hole from the valence-band top, which frees 3.96 eV. Its luminescence isn't settled, since its levels aren't, so these numbers are only for information. The atoms then move, by 5.2 amu^½ Å in mass-weighted distance, and give 1.27 eV to phonons, so the emission peaks at 2.69 eV. Of that relaxation, 0.29 eV is the correction for the cell's size, mostly for the ions' polarisation beyond it. The motion and its forces are only those within the cell. By the forces that set off that motion, the phonons' mean energy is 69 meV, and so the Huang–Rhys factor is 19. That makes the band 0.70 eV wide at half its height in the cold, and 0.75 eV at 300 K. The two states' parabolas cross 1.4 eV up, which is the classical barrier to capture without light. Any error in HSE06's gap passes into these energies.", "At a charge of −1 the extra electrons spread widely from each of the search's usual starting structures that settled in PBEsol, whose conduction band lies too low. So four distorted starting structures were relaxed again at a k-point where that band lies 0.07 eV higher. None gave a settled structure with those electrons localised in the gap. A DX centre isn't ruled out."], "on_the_method": {"known_error": "Twenty donors' levels were 0.15 eV from measured ones on average, but the seven deeper than 0.1 eV were 0.4 off and the worst 1.4; formation energies were 0.5 eV off for Schottky and Frenkel pairs, nearly all in halides, and a like calculation of neutral oxygen vacancies was 0.8 eV off."}}, "run_times": {"this_property": ["Our DFT code, r²SCAN single point (48 atoms, 12 k-points): 31 s on 4 vCPUs (AMD EPYC).", "Our DFT code, HSE06 single point with band energies (48 atoms, 8 k-points, bands at 1 k-point): 2.8 min on 32 vCPUs (AMD EPYC).", "Our DFT code, r²SCAN single point with band energies (48 atoms, 24 k-points, bands at 4 k-points): 17 s on 16 vCPUs (AMD EPYC).", "Our DFT code, r²SCAN DFPT Γ-point phonons, permittivity and Born charges with their ground state (48 atoms, 12 k-points): 29 min on 16 vCPUs (AMD EPYC).", "pydefect, finite-size charge corrections, 17 runs: 2 to 4 s each on 4 vCPUs, summing to 46 s.", "Its runs, timed or not, include those on the perfect crystal, and any on an element, but not those behind its hull of competing phases."]}}